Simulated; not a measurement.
{"formula": "TaMnRu2", "space_group": "P4/mmm", "property": "magnetocrystalline anisotropy and orbital moments", "method": {"name": "r²SCAN with spin–orbit coupling, in the projected form, by second variation, summed by tetrahedra", "program": "dft", "known_error": "On 20 ferromagnetic metals in our tests, given their measured structures and orders, it had the measured easy direction for 16 and the anisotropy constant within a factor of two for 10, but another order can reverse its sign. r²SCAN has no unique form for spins that can tilt. On 60 random magnets with small cells, in the DFT code but with smearing, older PAW data and coarser k-meshes, the spin–orbit part in its multicollinear form, which we trust less, differed from the projected form's by a median of 21%, and had the other sign for 6. In the projected form, second variation came within 10% of self-consistent runs for 56 of the 58 of those that had both."}, "notes": ["With so heavy an element, second variation can be a third off a self-consistent result.", "The anisotropy is for 0 K, and includes the dipolar energy. We haven't tested the orbital moments against measurements.", "The remaining notes are on the crystal's structure and ground state.", "r²SCAN can give a metal moments that are too large, or that the real one lacks, and can choose the wrong order."], "structure": {"cell": {"a": 4.308, "c": 3.163}, "sites": [["Ta", "1a", 0, 0, 0], ["Mn", "1c", 0.5, 0.5, 0], ["Ru", "2e", 0, 0.5, 0.5]], "relaxed_in": "r²SCAN", "starting_structure": "a calculated one from the Open Quantum Materials Database"}, "values": {"anisotropy_constant_MJ_per_m3": -2.66, "anisotropy_energy_meV_per_magnetic_atom": -0.97, "easy_plane_at_right_angles_to": "c", "direction_is_clear_of_the_k_point_error": true, "field_that_turns_it_out_of_the_plane_T": 8.4, "spin_magnetisation_T": 0.79, "orbital_moments_μB": {"spins along c": {"Ta": -0.009, "Mn": 0.024, "Ru": 0.002}, "spins along a": {"Ta": -0.003, "Mn": 0.027, "Ru": -0.007}}}, "ground_state": {"method": "r²SCAN", "program": "dft", "energy_above_hull_meV_per_atom": 0, "magnetic_order": "ferromagnetic"}, "notes_on_the_results": {"notes": ["Spin–orbit coupling is added to the collinear state by second variation. In r²SCAN the spin moments within atomic spheres are Ta −0.05, Mn 3.71, Ru 0.17 μB.", "The spins lie in the plane at right angles to c. Along c they cost 0.97 meV per magnetic atom more, so K = −2.66 MJ/m³, to within about 0.06 from the k-points and how they are summed.", "In meV per magnetic atom, the energy along a less that along c is made of −1.02 from spin–orbit coupling in second variation with smearing, −0.01 from removing the smearing and +0.05 from the dipolar fields between the atoms (without a sample's shape). Half the change in each element's spin–orbit energy is Ta −0.63, Mn +0.08, Ru −0.43. That splits what two elements cause together equally between them, and would add up to the first part if second order were exact.", "Orbital moments are means over a site's atoms, projected on orthogonalised (Löwdin) atomic orbitals, in second variation, and positive where parallel to the atom's spin.", "As a magnet it has no easy axis, and so no magnetic hardness.", "The dipolar part is summed over the spin density of the run without spin–orbit coupling. It leaves out each atom's field on itself, taking an atom to be all the points that lie nearest to it.", "In its projected form, r²SCAN sees the spin density only along the direction that is being tested, so a tilt of the spins away from that direction has no exchange field.", "The finest k-mesh has 18,522 points. The directions' energies are summed on it by tetrahedra, which have no smearing but converge more slowly with the k-mesh. The density, the spin and orbital moments and the elements' shares have a Gaussian smearing of 0.1 eV. The PAW data and the cutoff, of 528 eV, are the defaults of the DFT code."]}, "run_times": {"this_property": ["r²SCAN single point (4 atoms, 686 k-points, spin-polarised): 8 s on 4 vCPUs (Intel Xeon).", "NumPy and SciPy, dipolar sum over the spin density: 1 s on 4 vCPUs (Intel Xeon).", "r²SCAN single point with force-theorem magnetic anisotropy, continued from the converged state, 2 runs (4 atoms, 686 k-points, spin-polarised): 60 s (5,488-point k-mesh for the non-self-consistent bands) and 2.3 min (18,522-point k-mesh for the non-self-consistent bands) on 4 vCPUs (Intel Xeon).", "Together these used 14 vCPU-minutes."]}}